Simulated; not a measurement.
{"material": "amorphous Ga₇₃Si₂₇ oxide", "family": "amorphous oxide semiconductors", "design": {"base": "Ga", "second": "Si", "second_percent": 27, "third": null, "third_percent": 0, "fourth": null, "fourth_percent": 0}, "nominal_atomic_percent": {"Ga": 27.7, "O": 62.05, "Si": 10.25}, "method": "One cell of this glass, which learned potentials quenched from the melt and DFT then relaxed. One cell's values scatter about the glass's. Springs kept the hot anions from pairing. So fast a quench leaves more disorder than a real glass has, and the composition may really crystallise or unmix. VASP then calculated the cells in r²SCAN+rVV10 at one k-point, without spin. A cell counts as relaxed if no force is over 0.15 eV/Å. A learned potential proposes how the ions follow a strain or a field, and directions in which it slides are pinned. That can leave one cell's modulus a fifth too high. The moduli are Voigt's averages, an upper bound. Neighbours are counted within 1.32 times the cation's usual distance to its three nearest anions, and their means are over the cations. The mean bond length averages each kind of bond's median. The formation energy is from the elements' crystals and molecules, whose runs had their own cutoff and k-meshes, with no correction. The electrons' responses are plain r²SCAN's. The spectrum is of independent electrons on a finer mesh, with the empty bands raised by HSE06's shift. Tauc's line is fitted where α is 30,000 to 200,000 per cm, and no gap is given where it ends well below the cells' lowest transitions. The index is at 633 nm, from ε∞ in a finite field, with that spectrum's dispersion.", "check_against_measurements": {"summary": "Against measurements on dense films and bulk glasses of oxides and oxynitrides, this method's mean error, and its root-mean-square error in a change, were: density 1% low and 5% (45 cases); Young's modulus 18% low and 21% (29 cases); index 1% high and 3% (34 cases); dielectric constant κ 3% low and 37% (76 cases); Tauc gap 13% low and 23% (31 cases, and 1 with no value). Over amorphous materials of all sorts, they were 1% high and 2% for 50 bond lengths, and 1% high and 13% for 53 coordination numbers. No formation energy or thermal conductivity was compared.", "properties": {"density": {"bar": "met", "least_change_taken_as_resolved": "12%"}, "Young's modulus": {"bar": "missed, with an error in a change of 21% (23% among films), against a bar of 11% and 64% for predicting no change", "least_change_taken_as_resolved": "26%"}, "refractive index": {"bar": "missed, with an error in a change of 4.1% among films, against a bar of 3.5% and 19% for predicting no change", "least_change_taken_as_resolved": "7%"}, "dielectric constant κ": {"bar": "missed, with an error in a change of 37% (45% among films), against a bar of 15% and 90% for predicting no change", "least_change_taken_as_resolved": "57%"}, "mean bond length": {"bar": "missed, with an error in a change of 2.7% among films, against a bar of 2% and 22% for predicting no change", "least_change_taken_as_resolved": "4%"}, "mean coordination number": {"bar": "missed, with an error in a change of 13% (15% among films), against a bar of 10% and 69% for predicting no change", "least_change_taken_as_resolved": "17%"}}}, "atoms_in_the_cell": {"Ga": 28, "O": 62, "Si": 10}, "density_g_per_cm3": 4.151, "youngs_modulus_gpa": 82.967, "mean_coordination": 4.316, "mean_bond_length_angstrom": 1.82, "formation_energy_ev_per_atom": -2.253, "static_dielectric_constant": 8.551, "refractive_index": 1.731, "bulk_modulus_gpa": 65.521, "shear_modulus_gpa": 32.184, "electronic_dielectric_constant": 2.932, "hse06_gap_between_levels_at_gamma_ev": 4.064, "failures": [], "structure_from_the_learned_potential": {"cubic_cell_side_angstrom": 10.922, "positions_angstrom": {"Ga": [[2.017, 0.725, 0.275], [9.329, 8.798, 2.505], [8.667, 5.138, 5.755], [8.914, 5.29, 2.267], [4.658, 9.225, 3.355], [9.293, 3.159, 8.259], [6.894, 2.105, 9.885], [1.267, 0.984, 4.97], [6.281, 3.649, 7.037], [1.381, 9.294, 6.354], [6.22, 1.175, 2.678], [9.951, 3.169, 0.454], [2.405, 4.113, 4.753], [10.269, 5.699, 8.672], [10.853, 0.975, 2.169], [6.246, 5.068, 0.396], [4.753, 6.48, 9.186], [1.472, 9.325, 3.005], [0.335, 6.511, 1.549], [2.435, 6.42, 7.184], [9.489, 0.356, 9.539], [2.538, 9.809, 9.03], [0.547, 6.526, 4.722], [3.717, 8.857, 0.572], [3.457, 1.354, 3.195], [9.294, 2.684, 3.892], [4.544, 8.73, 6.593], [2.091, 6.279, 10.205]], "O": [[0.762, 7.503, 3.161], [5.846, 0.898, 9.069], [6.001, 9.591, 7.649], [6.322, 5.973, 9.758], [4.849, 0.156, 3.526], [1.965, 2.976, 8.148], [4.817, 2.404, 2.349], [5.018, 8.462, 4.911], [1.853, 0.62, 9.209], [2.964, 4.724, 6.537], [8.663, 1.78, 10.397], [4.857, 5.69, 1.423], [9.999, 4.153, 9.74], [2.196, 9.789, 0.054], [4.305, 9.686, 9.639], [8.352, 10.735, 8.229], [8.079, 9.632, 1.57], [5.697, 3.199, 10.878], [10.537, 9.264, 5.965], [6.969, 5.141, 6.297], [3.127, 8.764, 2.408], [2.647, 2.248, 4.611], [8.881, 4.522, 3.973], [3.051, 9.662, 7.16], [7.4, 10.914, 5.816], [0.603, 7.431, 10.79], [3.742, 1.316, 0.136], [4.725, 3.299, 7.919], [9.746, 4.646, 7.223], [10.797, 1.529, 3.988], [1.063, 8.774, 8.501], [10.556, 4.75, 1.503], [6.763, 9.545, 10.204], [7.572, 1.576, 3.772], [3.213, 3.715, 0.955], [1.849, 10.151, 4.641], [2.148, 5.935, 1.149], [7.764, 4.511, 1.154], [0.376, 1.621, 0.442], [1.213, 5.995, 8.546], [9.459, 2.293, 2.056], [9.431, 7.046, 1.905], [2.015, 0.655, 2.292], [7.48, 3.082, 8.39], [10.792, 9.99, 2.33], [8.771, 2.416, 5.764], [10.486, 1.709, 8.467], [3.395, 5.063, 9.184], [6.423, 0.58, 0.992], [10.218, 9.774, 10.203], [1.209, 0.743, 6.739], [4.138, 7.147, 7.556], [9.729, 6.757, 5.49], [3.267, 4.938, 3.404], [3.565, 7.393, 10.32], [1.715, 7.433, 5.875], [5.425, 9.073, 1.518], [8.108, 8.512, 6.67], [9.709, 7.388, 8.941], [0.729, 4.751, 4.767], [8.653, 8.758, 4.154], [6.069, 2.291, 5.826]], "Si": [[6.723, 9.899, 0.86], [7.412, 1.561, 5.429], [5.726, 10.259, 9.179], [3.286, 3.912, 7.981], [4.378, 2.623, 0.739], [3.418, 5.098, 1.825], [10.792, 8.395, 9.602], [7.579, 9.963, 7.095], [1.168, 1.565, 8.111], [9.279, 8.366, 5.558]]}}, "structure_relaxed_by_dft": {"cubic_cell_side_angstrom": 10.886, "positions_angstrom": {"Ga": [[1.993, 0.697, 0.291], [9.307, 8.77, 2.501], [8.596, 5.214, 5.726], [8.877, 5.245, 2.253], [4.705, 9.185, 3.349], [9.255, 3.111, 8.049], [6.866, 2.115, 9.835], [1.288, 0.961, 4.954], [6.233, 3.668, 7.005], [1.382, 9.277, 6.354], [6.244, 1.204, 2.687], [9.86, 3.147, 0.413], [2.41, 4.102, 4.736], [10.207, 5.657, 8.64], [10.781, 0.974, 2.171], [6.232, 5.04, 0.369], [4.745, 6.449, 9.149], [1.499, 9.302, 2.978], [0.315, 6.489, 1.528], [2.417, 6.407, 7.158], [9.473, 0.371, 9.544], [2.534, 9.741, 9.029], [0.543, 6.504, 4.69], [3.733, 8.81, 0.58], [3.473, 1.346, 3.191], [9.285, 2.689, 3.924], [4.556, 8.688, 6.577], [2.075, 6.237, 10.167]], "O": [[0.745, 7.495, 3.13], [5.813, 0.905, 9.019], [5.982, 9.536, 7.657], [6.336, 5.94, 9.686], [4.879, 0.159, 3.53], [1.937, 2.954, 8.117], [4.829, 2.426, 2.357], [5.068, 8.412, 4.903], [1.861, 0.601, 9.198], [2.944, 4.702, 6.513], [8.608, 1.769, 10.404], [4.846, 5.696, 1.391], [9.924, 4.091, 9.636], [2.171, 9.717, 0.089], [4.304, 9.662, 9.664], [8.325, 10.715, 8.223], [8.104, 9.697, 1.578], [5.652, 3.199, 10.817], [10.492, 9.285, 5.953], [6.898, 5.192, 6.291], [3.163, 8.72, 2.414], [2.655, 2.238, 4.608], [8.818, 4.512, 3.98], [3.069, 9.619, 7.163], [7.333, 10.875, 5.828], [0.576, 7.387, 10.732], [3.73, 1.283, 0.185], [4.691, 3.26, 7.892], [9.726, 4.663, 7.125], [10.749, 1.509, 4.015], [1.044, 8.739, 8.455], [10.515, 4.721, 1.458], [6.776, 9.535, 10.179], [7.603, 1.576, 3.804], [3.192, 3.701, 0.965], [1.882, 10.099, 4.631], [2.138, 5.925, 1.155], [7.738, 4.442, 1.133], [0.331, 1.571, 0.414], [1.192, 5.965, 8.505], [9.424, 2.314, 2.07], [9.363, 7.015, 1.897], [2.004, 0.65, 2.306], [7.447, 3.084, 8.338], [10.765, 9.959, 2.329], [8.749, 2.389, 5.862], [10.45, 1.68, 8.421], [3.376, 5.029, 9.163], [6.407, 0.621, 0.983], [10.179, 9.729, 10.181], [1.224, 0.693, 6.728], [4.138, 7.097, 7.511], [9.69, 6.779, 5.433], [3.291, 4.94, 3.404], [3.544, 7.372, 10.263], [1.708, 7.419, 5.837], [5.462, 9.05, 1.523], [8.08, 8.479, 6.662], [9.639, 7.358, 8.882], [0.714, 4.717, 4.709], [8.592, 8.784, 4.142], [6.034, 2.321, 5.767]], "Si": [[6.737, 9.908, 0.865], [7.385, 1.555, 5.454], [5.713, 10.232, 9.169], [3.257, 3.888, 7.956], [4.363, 2.612, 0.748], [3.412, 5.095, 1.82], [10.728, 8.353, 9.553], [7.549, 9.924, 7.103], [1.168, 1.531, 8.093], [9.243, 8.384, 5.533]]}}, "run_times": ["melt and quench on the learned potential PET-MAD-S 1.6 (with VASP's single points, to correct its pressure), 6 runs (100 to 103 atoms): 1,513 to 4,784 s each on 16 vCPUs (AMD EPYC, Intel Xeon).", "r²SCAN+rVV10 relaxation in VASP, 6 runs (100 to 103 atoms): 600 to 2,031 s each on 16 vCPUs (AMD EPYC, Intel Xeon).", "r²SCAN response to a field in VASP, 4 runs (100 to 103 atoms): 1,131 to 2,425 s each on 16 vCPUs (AMD EPYC, Intel Xeon).", "r²SCAN+rVV10 force constants in VASP, 4 runs (100 to 103 atoms): 1,559 to 1,926 s each on 16 vCPUs (AMD EPYC).", "r²SCAN+rVV10 elastic constants in VASP, 6 runs (100 to 103 atoms): 1,923 to 2,695 s each on 16 vCPUs (AMD EPYC, Intel Xeon).", "HSE06 levels in VASP, 4 runs (100 to 103 atoms): 156 to 285 s each on 16 vCPUs (AMD EPYC, Intel Xeon).", "r²SCAN optical spectrum in VASP, 4 runs (100 to 103 atoms): 1,506 to 1,807 s each on 16 vCPUs (AMD EPYC).", "r²SCAN response to a field in VASP (again, by damped steps, as the Born charges had missed their sum rule) (100 atoms): 1,907 s on 16 vCPUs (Intel Xeon)."]}